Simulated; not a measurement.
{"formula": "Sc4SiSe2S", "space_group": "P2/m", "property": "orbital make-up of the electronic states", "method": {"name": "r²SCAN, with Löwdin's projections of the states", "program": "our DFT code", "known_error": "In our tests on 61 crystals, our DFT code and VASP agreed within 0.05 eV on a centre and 1 point on a share nine times in ten, but another choice of orbitals often changes a share by 10 to 60% of itself, and typically moves a centre by 0.1 eV, or by 0.3 for an early metal's d and 0.7 for a metal's p."}, "notes": ["Our DFT code projects the states on free atoms' orbitals, made orthogonal by Löwdin's method, and our own script averages over energy, so counts and shares are approximate.", "A shell's centre is the mean energy of the middle 80% of its filled states, over all its element's atoms, and its marks are the means around their 10% and 90% points. Its count includes its share of the bonds, so a formally empty shell has one too.", "Energies are from the Fermi level, and states are counted down to −17 eV. A shell may have gaps between its marks, so its centre is a mean and needn't be a level. Weight in a distant band can pull a mark far out, and the centre too.", "Densities of states are of both spins, and are converged to about 5%, except beside narrow peaks and in dips. Those at the Fermi level are averaged over about 0.1 eV, so beside a steep edge they take in its tail.", "The rest of the states lies in shells that aren't named, such as most elements' outer s, or in no orbital, as between the atoms. Most metals' empty p shells aren't projected on, so their neighbours' counts and shares take in part of that weight.", "The d shell of Sc is wide enough to take in part of the neighbours' states, so its weight in the filled states and at the Fermi level can be too high.", "These states are calculated without spin–orbit coupling, which would split Se 4p."], "structure": {"cell": {"a": 6.604, "b": 3.803, "c": 6.686, "beta": 109.2}, "sites": [["Sc", "2m", 0.2534, 0, 0.7715], ["Sc", "2n", 0.2416, 0.5, 0.2325], ["Si", "1a", 0, 0, 0], ["Se", "1f", 0, 0.5, 0.5], ["Se", "1g", 0.5, 0, 0.5], ["S", "1e", 0.5, 0.5, 0]], "relaxed_in": "r²SCAN", "starting_structure": "a calculated one from the Alexandria database"}, "values": {"filled_shells": {"Sc 3d": {"electrons_per_atom": 1.9, "centre_eV": -3.12, "lower_mark_eV": null, "upper_mark_eV": -0.3}, "Si 3p": {"electrons_per_atom": 3.4, "centre_eV": -2.3, "lower_mark_eV": -4.5, "upper_mark_eV": -1.5}, "Se 4p": {"electrons_per_atom": 4.8, "centre_eV": -4.73, "lower_mark_eV": -6.1, "upper_mark_eV": -3.4}, "S 3p": {"electrons_per_atom": 4.8, "centre_eV": -5.39, "lower_mark_eV": -6.4, "upper_mark_eV": -4.2}}, "states_at_the_fermi_level_per_eV_per_atom": 0.38, "mean_states_per_eV_per_atom_in_ranges_from_the_fermi_level": {"−1.5 to 0 eV": 0.22, "−0.3 to 0 eV": 0.37, "0 to 0.3 eV": 0.42, "0 to 1.5 eV": 0.77}, "shares_at_the_fermi_level_percent": {"Sc 3d": 85, "Se 4p": 4, "Si 3p": 3, "S 3p": 1, "the rest": 6}, "states_at_the_fermi_level_per_eV_per_atom_of_its_element": {"Sc 3d": 0.65, "Si 3p": 0.087, "Se 4p": 0.067, "S 3p": 0.041}}, "ground_state": {"method": "r²SCAN", "program": "our DFT code", "energy_above_hull_meV_per_atom": 13, "magnetic_order": "none"}, "notes_on_the_results": {"notes": ["Part of Sc 3d lies far down, among the s bands, which pull its lower mark down to −8.1 eV, so that isn't given as a value.", "Within 1.5 eV of the Fermi level the density of states, per eV and atom and averaged over about 0.1 eV, is highest (1.52) at the upper end of that range. Within 1.5 eV of the Fermi level it is lowest (0.096) at −0.95 eV."]}, "run_times": {"this_property": ["Our DFT code, r²SCAN single point with density of states (8 atoms, 324 k-points, 2,057-point k-mesh for the density of states): 27 s on 16 vCPUs (AMD EPYC)."]}}